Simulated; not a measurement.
{"formula": "Ga4SnSe7", "space_group": "Pc", "property": "relaxed structure and ground state", "method": {"name": "rev-vdW-DF2", "program": "VASP 6.6.1", "in_general": "The crystal is relaxed with density functional theory in VASP, a plane-wave PAW code, using rev-vdW-DF2, a nonlocal van der Waals functional, with spin. DFT starts from a learned potential's guess (PET-MAD or PET-OMat) where that lies near the starting structure, and from the starting structure too where the guess goes far. A few collinear magnetic orders are tried wherever a moment survives, and the relaxation keeps the starting symmetry unless such an order lowers it. All this is at 0 K, for perfectly ordered crystals, without zero-point energy, spin–orbit coupling or a Hubbard U. VASP gives the energies, forces and stresses, and our own optimiser moves the atoms and the cell, with the stress corrected for the finite cutoff."}, "values": {"volume_Å3_per_atom": 26.88, "density_g_per_cm3": 4.89, "formation_energy_eV_per_atom": -0.55, "band_gap_eV": 1.59, "least_direct_gap_eV": 1.59, "magnetic_order": "none"}, "structure": {"cell": {"a": 7.644, "b": 6.719, "c": 13.134, "beta": 107.03}, "sites": [["Ga", "2a", 0, 0.0623, 0], ["Ga", "2a", 0.2511, 0.4235, 0.5077], ["Ga", "2a", 0.3747, 0.2475, 0.2428], ["Ga", "2a", 0.5038, 0.0731, 0.0027], ["Sn", "2a", 0.8444, 0.3725, 0.1935], ["Se", "2a", 0.091, 0.0588, 0.1952], ["Se", "2a", 0.2101, 0.2444, 0.9201], ["Se", "2a", 0.3871, 0.4112, 0.696], ["Se", "2a", 0.4927, 0.2705, 0.4401], ["Se", "2a", 0.6135, 0.0504, 0.1975], ["Se", "2a", 0.729, 0.2728, 0.9533], ["Se", "2a", 0.9517, 0.2773, 0.4356]], "relaxed_in": "rev-vdW-DF2", "starting_structure": "a measured one from the Crystallography Open Database", "before_relaxation": {"space_group": "Pc", "cell": {"a": 7.577, "b": 6.666, "c": 13.023, "beta": 106.68}, "sites": [["Ga", "2a", 0, 0.0616, 0], ["Ga", "2a", 0.2491, 0.4235, 0.5075], ["Ga", "2a", 0.3723, 0.2482, 0.2421], ["Ga", "2a", 0.5039, 0.0732, 0.0023], ["Sn", "2a", 0.8464, 0.3718, 0.1912], ["Se", "2a", 0.09, 0.0601, 0.1941], ["Se", "2a", 0.2121, 0.2449, 0.9241], ["Se", "2a", 0.3688, 0.412, 0.6948], ["Se", "2a", 0.4854, 0.2689, 0.439], ["Se", "2a", 0.6092, 0.056, 0.1958], ["Se", "2a", 0.7288, 0.2666, 0.9505], ["Se", "2a", 0.9546, 0.2755, 0.4351]]}}, "measured": ["Measured at an unlisted temperature: a = 7.577 Å, b = 6.666 Å, c = 13.023 Å and β = 106.68° (Luo et al., Chemistry of Materials, 2014; COD 4001921). The relaxed volume is 2.4% larger. In the measured cell, the relaxed fractional coordinates put every atom within 0.12 Å of its measured place."], "notes_on_the_results": {"notes": ["Relaxed Ga₄SnSe₇: space group Pc, 24 atoms in the primitive cell, 26.88 Å³ per atom, 4.89 g/cm³", "Neighbours: Ga1, Ga2, Ga3 and Ga4 have 4 Se at 2.38 to 2.49 Å [GaSe₄ tetrahedron, angles 100 to 122°]. Sn has 4 Se at 2.80 to 3.11 Å [SnSe₄, all to one side, with angles of 79, 81, 82 and 156°]. Se1, Se5, Se6 and Se7 have 2 Ga at 2.41 to 2.46 Å (100 to 103° apart) and 1 Sn at 2.80 to 3.11 Å. Se2 and Se4 have 3 Ga at 2.44 to 2.49 Å. Se3 has 2 Ga at 2.38 and 2.39 Å (101° apart). The shortest Ga–Sn distance is 3.65 Å and Ga–Ga 3.69 Å.", "Formation energy: −0.550 eV per atom, from α-Ga (space group Cmce), grey Sn (space group Fd-3m) and trigonal Se (space group P3_121).", "Magnetism: no moments survive from a start with parallel spins.", "Band gap (rev-vdW-DF2): 1.59 eV, direct, at Γ. The valence bands are as high at the zone-boundary point k = (0.5, 0, 0), to within 0.01 eV. Here k is in the reciprocal axes of the conventional cell."]}, "run_times": {"this_calculation": ["The learned potential PET-MAD, first guess at the structure, which DFT may not use (24 atoms): 11 s on 4 vCPUs (AMD EPYC).", "VASP, rev-vdW-DF2 single point, 2 runs (24 atoms): 77 s (12 k-points, spin-polarised, light settings) and 3.2 min (36 k-points) on 32 vCPUs (AMD EPYC).", "The learned potential PET-OMat, finite-difference Hessian to precondition DFT's relaxation (24 atoms): 13 s on 4 vCPUs (AMD EPYC).", "VASP, rev-vdW-DF2 relaxation (24 atoms, 12 k-points, 5 steps): 7.0 min on 32 vCPUs (AMD EPYC).", "VASP, rev-vdW-DF2 single point with band energies (24 atoms, 18 k-points, bands at 100 k-points): 11 min on 32 vCPUs (AMD EPYC).", "Together these used 12 vCPU-hours."]}}